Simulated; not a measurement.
{"material": "amorphous SiO₂/largely crystalline HfO₂ with an oxide layer of 50% B and 50% Zr", "family": "dipole layers between amorphous silica and largely crystalline hafnia", "design": {"dopant": "B", "codopant": "Zr", "share": 50}, "added_cations_1e14_per_cm2": {"B": 3.63, "Zr": 3.63}, "method": "Learned potentials made this structure. NEP89 quenched the two films, and PET-MAD relaxed them, and then, with every mass set to 25 u, melted the middle of the stack at 5000 K, held it at 3200 K for 4.5 ps, cooled it to 1400 K in 9 ps and then to 100 K, and relaxed it. r²SCAN at 500 eV (PAW, Γ point, dipole correction) then relaxed it for up to 12 steps, towards 0.12 eV/Å. Atoms tagged 0 stayed where the potentials put them, and those tagged 2 moved as one body. The undoped stacks' and crystalline oxides' values were calculated beforehand in the DFT code, with the same PAW files. A threshold shift is the vacuum step of a blank, which is the same stack with a layer of HfO₂, less this stack's.", "check_against_measurements": "This method missed its check: for six elements, differences between mean shifts were 0.32 V off, where 0.25 was allowed and predicting no change gives 0.44. That supports a large change's direction, and not its size. The other quantities are unchecked. No measured shift was compared for B. No measured shift was compared for Zr.", "limits": "There is no silicon channel, gate metal or fixed charge, and the layer was put at the interface by hand. The potentials have no explicit long-range electrostatics. PET-MAD's energies favour large dipoles more than r²SCAN's do, so it probably exaggerates differences between layers. The slab's free faces can set its gap. The melt's height is fixed by an assumed volume for each oxide, which the added thickness mostly repeats.", "note": "This is one small glass. Its step scatters from glass to glass by 0.6 to 1.2 V, depending on the layer, so only the mean of many is a prediction. A state's shares are as the DFT code divides it among the atoms, and another division would give other shares.", "zero_of_the_shifts": "The blank only adds HfO₂ to HfO₂, which should shift nothing, yet its vacuum step lies 0.26 ± 0.05 V from that of the stack with no layer, for an unknown cause. So the zero of these shifts is unsure by about that much, and those from the blank were mostly more negative than the measured ones. This layer's mean shift is negative from the blank and positive from the stack with no layer, so the calculation doesn't show which way it moves a threshold.", "threshold_shift_of_all_cells_V": {"mean": -0.126, "standard_error": 0.064, "cells": 127, "mean_from_the_stack_with_no_layer": 0.138}, "r2SCAN": {"vacuum_step_hafnia_less_silica_eV": -1.907, "slab_gap_eV": 4.392, "highest_filled_state_shares": {"Si": 0.01, "O": 0.95, "Hf": 0.01, "B": 0.01, "Zr": 0.02}, "lowest_empty_state_shares": {"Si": 0.0, "O": 0.33, "Hf": 0.08, "B": 0.01, "Zr": 0.58}, "threshold_shift_V": 0.123, "largest_force_left_eV_per_angstrom": 0.228, "dopants": {"B": {"effective_coordination_number": 3.0, "oxygen_bond_angstrom": 1.377, "share_of_its_oxygens_on_Si": 0.45, "share_of_its_oxygens_on_Hf": 0.36}, "Zr": {"effective_coordination_number": 4.93, "oxygen_bond_angstrom": 2.085, "share_of_its_oxygens_on_Si": 0.28, "share_of_its_oxygens_on_Hf": 0.56}}, "Si_O_Si_bridges": 43, "oxygens_on_one_Si": 10, "O_O_bonds": 0}, "structure_from_the_learned_potentials": {"cell_angstrom": [10.5, 10.5, 29.0], "elements": "Si Si Si O O Si O Si O O O O O Si O Si O Si O O O Si O O Si O O O O O Si Si Si O Si Si O Si O O O O Si O Si O O O O O Si Si O O O Si Si O O O Si O O Si O O O O O O O O O O Hf O Hf Hf Hf O O Hf O O O O O O Hf Hf O Hf Hf O O Hf Hf O O Hf Hf Hf O O O Hf O Hf O Hf Hf O O O O O Hf O O Hf O O O O O O O O O O Hf O O O O O Hf O O Hf O O O Hf B O O B B O O O Zr O O O O Zr O O B O O Zr O Zr", "tags": "0111111110000101010111011111001000110011111001111100000000010000100101112111222211211221122121221212212121112212111211221111212112112221212222211111111111111111111111", "positions_angstrom": [[6.223, 4.49, 6.614], [5.438, 4.489, 9.366], [8.757, 2.426, 10.695], [3.402, 2.821, 12.461], [9.363, 6.841, 13.1], [2.495, 5.448, 9.689], [1.141, 4.987, 8.961], [9.402, 7.611, 11.68], [0.303, 7.376, 10.889], [4.187, 0.811, 5.963], [7.568, 8.087, 6.065], [6.368, 3.982, 8.142], [7.666, 4.291, 5.866], [5.026, 6.968, 12.652], [9.73, 7.758, 7.546], [4.29, 1.531, 11.998], [4.166, 2.169, 8.157], [8.455, 10.477, 12.099], [9.373, 4.705, 7.8], [9.305, 1.32, 11.736], [3.863, 0.215, 12.822], [2.964, 9.347, 12.687], [4.89, 8.663, 6.418], [2.013, 9.424, 13.97], [7.708, 9.922, 15.072], [6.357, 5.657, 9.924], [8.205, 7.306, 10.609], [7.243, 10.384, 10.963], [3.679, 10.112, 8.257], [10.27, 10.38, 7.274], [7.508, 0.191, 9.359], [9.988, 9.17, 8.288], [6.169, 7.696, 6.874], [6.127, 0.39, 8.439], [6.688, 7.205, 10.036], [3.136, 4.444, 12.502], [9.416, 6.224, 5.516], [9.2, 7.764, 6.011], [9.884, 3.473, 10.247], [2.35, 4.806, 11.154], [3.788, 7.974, 12.892], [9.41, 9.21, 11.957], [1.522, 8.214, 10.205], [8.571, 9.499, 8.965], [10.389, 3.931, 8.813], [5.718, 7.619, 11.296], [8.24, 1.651, 9.351], [5.371, 3.378, 10.545], [2.58, 7.076, 9.723], [8.005, 0.069, 13.633], [9.216, 4.729, 6.17], [3.746, 9.859, 6.637], [6.428, 7.874, 8.497], [5.076, 3.48, 6.008], [2.205, 9.547, 6.096], [0.645, 10.102, 5.94], [0.906, 2.618, 6.271], [0.977, 9.071, 8.908], [0.717, 1.18, 5.468], [3.915, 4.954, 9.021], [3.995, 2.358, 6.537], [5.842, 6.102, 6.576], [2.51, 2.918, 6.145], [4.596, 0.791, 8.92], [4.259, 0.977, 10.466], [0.59, 2.769, 7.891], [10.373, 3.712, 5.594], [2.201, 9.253, 11.253], [10.183, 8.895, 5.245], [5.961, 6.948, 13.97], [5.828, 1.993, 12.351], [4.458, 5.418, 12.51], [9.709, 4.716, 21.932], [6.18, 0.772, 18.239], [8.055, 4.945, 18.037], [7.838, 3.455, 19.703], [0.96, 0.582, 22.226], [6.209, 8.49, 23.322], [2.705, 3.243, 23.325], [6.209, 9.964, 21.933], [4.473, 3.377, 19.532], [9.607, 2.371, 19.658], [6.208, 1.991, 21.74], [1.028, 0.89, 20.117], [2.674, 8.903, 17.995], [4.457, 1.947, 23.698], [0.958, 1.952, 23.698], [4.466, 0.854, 20.122], [6.246, 2.218, 19.629], [9.708, 3.245, 23.325], [2.71, 9.966, 21.939], [9.683, 7.573, 19.587], [6.205, 3.242, 23.324], [7.989, 8.324, 15.23], [0.959, 7.2, 23.698], [9.712, 8.494, 23.327], [4.484, 10.11, 18.429], [2.709, 1.994, 21.739], [4.477, 8.612, 19.793], [4.458, 0.58, 22.224], [4.456, 5.828, 22.218], [8.059, 10.187, 18.293], [6.212, 7.24, 21.736], [4.439, 6.057, 19.999], [7.954, 1.947, 23.696], [0.893, 10.162, 18.43], [7.912, 5.921, 16.214], [2.631, 2.311, 19.732], [7.959, 7.197, 23.691], [0.958, 5.833, 22.222], [6.187, 7.44, 19.504], [0.954, 4.394, 23.751], [6.199, 8.744, 17.79], [0.896, 3.461, 19.968], [2.32, 3.435, 17.889], [4.457, 4.388, 23.746], [0.86, 4.856, 18.47], [0.979, 6.109, 20.085], [9.714, 1.996, 21.741], [2.709, 8.492, 23.325], [2.633, 6.014, 18.084], [6.03, 1.825, 15.711], [9.818, 6.206, 18.089], [7.953, 0.912, 20.079], [7.957, 4.389, 23.747], [7.856, 6.1, 19.803], [9.711, 9.966, 21.938], [7.88, 8.634, 19.755], [9.696, 3.722, 18.016], [6.208, 4.714, 21.933], [2.695, 7.476, 19.598], [9.764, 0.966, 18.292], [4.46, 7.195, 23.691], [2.707, 7.243, 21.738], [9.719, 7.246, 21.739], [5.86, 6.108, 17.807], [7.957, 5.828, 22.22], [0.987, 8.62, 19.862], [2.705, 4.716, 21.936], [7.958, 0.578, 22.225], [4.461, 9.637, 23.75], [7.957, 9.638, 23.75], [0.961, 9.642, 23.755], [4.282, 4.836, 18.167], [5.417, 0.592, 15.684], [8.266, 0.152, 16.354], [4.126, 7.769, 15.93], [6.281, 2.919, 11.459], [1.273, 4.265, 14.661], [0.657, 7.644, 15.772], [1.422, 0.13, 16.418], [6.037, 9.967, 15.197], [6.094, 7.436, 15.914], [4.403, 3.369, 16.52], [1.578, 3.017, 15.172], [7.585, 3.285, 11.398], [4.167, 0.411, 16.249], [2.559, 1.871, 16.395], [6.504, 3.426, 17.522], [2.797, 0.951, 18.303], [5.684, 2.872, 16.544], [0.195, 4.967, 15.1], [2.164, 4.804, 13.747], [9.561, 6.667, 15.094], [9.749, 8.966, 18.092], [2.296, 8.714, 15.789]]}, "structure_after_r2SCAN": {"cell_angstrom": [10.5, 10.5, 29.0], "elements": "Si Si Si O O Si O Si O O O O O Si O Si O Si O O O Si O O Si O O O O O Si Si Si O Si Si O Si O O O O Si O Si O O O O O Si Si O O O Si Si O O O Si O O Si O O O O O O O O O O Hf O Hf Hf Hf O O Hf O O O O O O Hf Hf O Hf Hf O O Hf Hf O O Hf Hf Hf O O O Hf O Hf O Hf Hf O O O O O Hf O O Hf O O O O O O O O O O Hf O O O O O Hf O O Hf O O O Hf B O O B B O O O Zr O O O O Zr O O B O O Zr O Zr", "tags": "0111111110000101010111011111001000110011111001111100000000010000100101112111222211211221122121221212212121112212111211221111212112112221212222211111111111111111111111", "positions_angstrom": [[6.223, 4.49, 6.614], [5.437, 4.486, 9.371], [8.77, 2.402, 10.676], [3.361, 2.899, 12.459], [9.337, 6.743, 13.089], [2.459, 5.438, 9.687], [1.129, 5.005, 8.908], [9.366, 7.579, 11.694], [0.274, 7.398, 10.899], [4.187, 0.811, 5.963], [7.568, 8.087, 6.065], [6.368, 3.982, 8.142], [7.666, 4.291, 5.866], [4.887, 7.042, 12.496], [9.73, 7.758, 7.546], [4.242, 1.607, 11.977], [4.166, 2.169, 8.157], [8.418, 10.453, 12.04], [9.373, 4.705, 7.8], [9.324, 1.256, 11.674], [3.757, 0.311, 12.812], [2.872, 9.447, 12.587], [4.89, 8.663, 6.418], [1.814, 9.494, 13.78], [7.461, 9.884, 14.886], [6.36, 5.647, 9.942], [8.143, 7.308, 10.651], [7.216, 10.383, 10.912], [3.679, 10.112, 8.257], [10.27, 10.38, 7.274], [7.51, 0.199, 9.326], [9.988, 9.17, 8.288], [6.169, 7.696, 6.874], [6.127, 0.39, 8.439], [6.651, 7.208, 10.013], [2.993, 4.5, 12.489], [9.416, 6.224, 5.516], [9.2, 7.764, 6.011], [9.892, 3.464, 10.248], [2.189, 4.784, 11.137], [3.703, 8.086, 12.823], [9.348, 9.162, 12.032], [1.5, 8.211, 10.191], [8.571, 9.499, 8.965], [10.389, 3.931, 8.813], [5.568, 7.673, 11.142], [8.239, 1.66, 9.322], [5.396, 3.371, 10.541], [2.561, 7.064, 9.756], [7.816, 0.093, 13.508], [9.216, 4.729, 6.17], [3.746, 9.859, 6.637], [6.428, 7.874, 8.497], [5.076, 3.48, 6.008], [2.205, 9.547, 6.096], [0.645, 10.102, 5.94], [0.906, 2.618, 6.271], [0.977, 9.071, 8.908], [0.717, 1.18, 5.468], [3.901, 4.942, 9.07], [3.995, 2.358, 6.537], [5.842, 6.102, 6.576], [2.51, 2.918, 6.145], [4.596, 0.791, 8.92], [4.242, 1.004, 10.462], [0.59, 2.769, 7.891], [10.373, 3.712, 5.594], [2.179, 9.334, 11.138], [10.183, 8.895, 5.245], [5.901, 6.992, 13.736], [5.785, 2.01, 12.36], [4.276, 5.512, 12.421], [9.309, 4.695, 21.553], [5.775, 0.714, 17.898], [7.606, 4.88, 17.692], [7.412, 3.428, 19.353], [0.56, 0.56, 21.846], [5.809, 8.468, 22.943], [2.305, 3.222, 22.945], [5.809, 9.942, 21.554], [4.076, 3.345, 19.125], [9.212, 2.389, 19.286], [5.808, 1.97, 21.36], [0.688, 0.857, 19.746], [2.336, 8.87, 17.675], [4.057, 1.925, 23.318], [0.559, 1.93, 23.318], [4.087, 0.824, 19.777], [5.832, 2.18, 19.259], [9.309, 3.224, 22.945], [2.31, 9.945, 21.56], [9.318, 7.502, 19.208], [5.806, 3.22, 22.945], [7.852, 8.314, 15.111], [0.559, 7.178, 23.319], [9.312, 8.472, 22.947], [4.105, 10.059, 18.133], [2.309, 1.972, 21.36], [4.1, 8.552, 19.469], [4.059, 0.558, 21.845], [4.056, 5.806, 21.838], [7.665, 10.141, 18.044], [5.812, 7.218, 21.356], [4.03, 6.007, 19.632], [7.555, 1.925, 23.316], [0.495, 10.123, 18.068], [7.52, 5.844, 15.871], [2.21, 2.308, 19.342], [7.56, 7.175, 23.312], [0.558, 5.811, 21.842], [5.812, 7.384, 19.187], [0.555, 4.372, 23.372], [5.871, 8.677, 17.51], [0.5, 3.449, 19.478], [1.954, 3.385, 17.449], [4.057, 4.366, 23.366], [0.449, 4.825, 17.869], [0.538, 6.064, 19.624], [9.315, 1.974, 21.362], [2.31, 8.47, 22.945], [2.27, 5.982, 17.696], [5.609, 1.664, 15.357], [9.39, 6.224, 17.585], [7.542, 0.9, 19.732], [7.557, 4.368, 23.368], [7.522, 6.052, 19.464], [9.311, 9.945, 21.558], [7.507, 8.574, 19.471], [9.245, 3.69, 17.633], [5.808, 4.692, 21.553], [2.298, 7.407, 19.226], [9.392, 0.93, 18.006], [4.06, 7.173, 23.312], [2.308, 7.222, 21.358], [9.319, 7.224, 21.359], [5.546, 5.998, 17.528], [7.558, 5.807, 21.841], [0.611, 8.58, 19.491], [2.306, 4.694, 21.557], [7.558, 0.556, 21.845], [4.061, 9.615, 23.37], [7.557, 9.617, 23.371], [0.561, 9.62, 23.375], [3.88, 4.789, 17.76], [5.07, 0.402, 15.364], [7.874, 0.205, 16.154], [3.89, 7.596, 15.678], [6.289, 2.903, 11.465], [1.154, 4.284, 14.653], [0.426, 7.729, 15.609], [1.058, 0.111, 16.114], [5.78, 9.798, 14.932], [5.871, 7.372, 15.672], [4.06, 3.296, 16.131], [1.265, 2.929, 14.789], [7.604, 3.233, 11.419], [3.81, 0.172, 15.897], [2.22, 1.754, 16.014], [6.165, 3.305, 17.118], [2.483, 0.934, 17.94], [5.319, 2.753, 16.163], [0.279, 5.002, 15.46], [2.019, 4.895, 13.748], [9.339, 6.685, 15.095], [9.345, 8.935, 17.768], [2.139, 8.644, 15.53]]}, "run_times": ["melt and quench of 2 cells with the learned potential PET-MAD, 64 runs (166 atoms): 2,030 to 6,661 s each on 4 vCPUs (AMD EPYC, Intel Xeon).", "r²SCAN relaxation, 127 runs (166 atoms): 93 to 760 s each on 16 vCPUs (AMD EPYC, Intel Xeon).", "HSE06 single point, 4 runs (166 atoms): 392 to 608 s each on 16 vCPUs (AMD EPYC)."]}